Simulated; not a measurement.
{"conductor": "Pd2Al3 (D513)", "space_group": "P-3m1 (164)", "shape": "a free-standing wire along [0001]", "atoms_in_the_bare_cut's_repeat": "Al10Pd7", "nominal_diameter_nm_at_r²SCAN's_lattice": 0.82, "series": ["The wires of Pd2Al3 (D513) along [0001]", "Conductors' bare wires of about 0.8 nm in diameter"], "about": "The ballistic conductance counts the channels that are open along the current, with the atoms at rest. It's the most that this perfect periodic structure could pass, with ideal contacts, and isn't a resistivity: a real line conducts far less once it's longer than a mean free path, and roughness can scatter its surface's states most.", "method": "Plane-wave PAW DFT in VASP, in r²SCAN, PBEsol, RPBE and PBEsol+SOC, at 450 eV, with the datasets Al and Pd, about 11 Å of vacuum and no dipole correction. The structure is r²SCAN's, and in PBEsol and RPBE it's scaled evenly to that method's own bulk volume, without being relaxed again. PBEsol+SOC adds spin–orbit coupling to PBEsol's converged potential, without further self-consistency. The self-consistent run, which gives the work function, has a Gaussian smearing of 0.06 eV, and k-points that span 60 Å or more. In its fixed potential we took the bands and their slopes at 35 k-points in r²SCAN, on a mesh that is 3 times as fine near the Fermi level. Our own script then continued each level linearly across its cell of that mesh, found the chemical potential at 300 K, and averaged the number of open channels over the electrons' energies. The bulk's values are calculated likewise, along the same direction. The nominal diameter and cross-section are those of a cylinder that holds the conductor's atoms at the bulk's mean volume for an atom. The excess energy is at 0 K, over as much of the bulk crystal as its atoms make, with the rest as Pd metal. That is a lower bound, as the conductor may form a richer compound before it can stand beside that element. 1 fΩ m² is 10⁻¹⁵ Ω m², and one quantum is 77.5 µS.", "structure_found_by": "Of the round cuts of about this diameter through the crystal, we took the one that breaks the fewest bonds for its girth and keeps near the formula, by a count of bonds and not by DFT. It keeps r²SCAN's bulk lattice along its axis, in the shortest repeat. PBEsol relaxed all its atoms, both as cut and from a shaken start with no symmetry. The shaken one ended no lower, to within 6 meV, so r²SCAN then relaxed the other. Longer repeats and other packings weren't searched, so it needn't be the lowest form, and a real wire might reconstruct or break up. r²SCAN's relaxation has 0.1 eV of smearing, and k-points that span 80 Å or more. With those it also tried a start with parallel moments and one with mixed signs. No moment of 0.1 μB stayed that lowers the cell by 3 meV, so the final runs start with no spin. r²SCAN was also searched again with its final run's settings, from parallel and mixed moments, and the lowest settled state is taken if it's over 3 meV lower, in that method alone and with no further relaxation.", "tests": "Our sums gave free electrons' exact conductance within 1% in one, two and three dimensions, but they can miscount at a node or a small gap, usually upwards, unless the mesh there is very fine. Several metals' bulk conductances are within about 1% of those that a second code, our DFT code, gave by another method, and CoSi's and CuAl2's within 3%. A finer mesh moved most tested bulks' by at most about 1%. In six wires, of Cu, Ru, Mo, NiAl, CoSi and NbAs, a cutoff of 600 eV, 5 Å more vacuum or denser k-points in the self-consistent run moved r²SCAN's conductance by at most 1.3%, its excess energy by 0.2% and its work function by 0.09 eV (2%). Two other settings matter more. ", "lab_check": "The conductance hasn't been checked against measurements. The work functions missed our check, on 24 clean faces of ten elements, in films of 1.5 nm or more, against Derry, Kern and Worth's recommended values (as arXiv:1902.07811 quotes them). On average r²SCAN's were 0.28 eV (5.9%) off, PBEsol's 0.20 eV (4.2%) and RPBE's 0.41 eV (8.7%), mostly too low, where our mark was 5%. Their changes between faces were 38 to 43% off, against a mark of 35%, though about 89% had the right sign.", "results": {"r²SCAN": {"ballistic_conductance_along": {"[0001]": {"in_quanta_of_2e2_over_h": 4.03, "per_area_of_the_cross_section_per_fOhm_m2": 0.597, "the_bulk's_per_fOhm_m2": 0.435, "over_the_bulk's": 1.37, "quanta_with_the_chemical_potential_shifted_by_eV": {"-0.2": 4.83, "-0.1": 2.68, "+0.1": 5.97, "+0.2": 6.78}, "conductivity_over_the_bulk's_if_all_states_had_one_lifetime": 0.999}}, "density_of_states_at_the_chemical_potential_per_eV_and_atom_of_the_conductor": 0.362, "the_bulk's_density_of_states": 0.22, "work_function_eV": 4.45, "excess_energy_eV_per_atom": 0.776, "excess_energy_per_nominal_surface_J_m2": 1.6}, "PBEsol": {"lengths_scaled_by": 0.9976, "ballistic_conductance_along": {"[0001]": {"in_quanta_of_2e2_over_h": 4.35, "per_area_of_the_cross_section_per_fOhm_m2": 0.647, "the_bulk's_per_fOhm_m2": 0.46, "over_the_bulk's": 1.4, "quanta_with_the_chemical_potential_shifted_by_eV": {"-0.2": 5.02, "-0.1": 2.76, "+0.1": 6.23, "+0.2": 6.39}, "conductivity_over_the_bulk's_if_all_states_had_one_lifetime": 0.963}}, "density_of_states_at_the_chemical_potential_per_eV_and_atom_of_the_conductor": 0.447, "the_bulk's_density_of_states": 0.239, "work_function_eV": 4.45, "excess_energy_eV_per_atom": 0.796, "excess_energy_per_nominal_surface_J_m2": 1.65}, "RPBE": {"lengths_scaled_by": 1.014, "ballistic_conductance_along": {"[0001]": {"in_quanta_of_2e2_over_h": 4.68, "per_area_of_the_cross_section_per_fOhm_m2": 0.673, "the_bulk's_per_fOhm_m2": 0.456, "over_the_bulk's": 1.48, "quanta_with_the_chemical_potential_shifted_by_eV": {"-0.2": 4.67, "-0.1": 2.8, "+0.1": 6.22, "+0.2": 5.45}, "conductivity_over_the_bulk's_if_all_states_had_one_lifetime": 0.969}}, "density_of_states_at_the_chemical_potential_per_eV_and_atom_of_the_conductor": 0.51, "the_bulk's_density_of_states": 0.251, "work_function_eV": 4.29, "excess_energy_eV_per_atom": 0.624, "excess_energy_per_nominal_surface_J_m2": 1.25}, "PBEsol+SOC": {"lengths_scaled_by": 0.9976, "ballistic_conductance_along": {"[0001]": {"in_quanta_of_2e2_over_h": 4.16, "per_area_of_the_cross_section_per_fOhm_m2": 0.618, "the_bulk's_per_fOhm_m2": 0.449, "over_the_bulk's": 1.38, "quanta_with_the_chemical_potential_shifted_by_eV": {"-0.2": 4.64, "-0.1": 2.67, "+0.1": 5.8, "+0.2": 5.45}, "conductivity_over_the_bulk's_if_all_states_had_one_lifetime": 0.93}}, "density_of_states_at_the_chemical_potential_per_eV_and_atom_of_the_conductor": 0.456, "the_bulk's_density_of_states": 0.239}}, "agreement_on_the_conductance_per_area": {"[0001]": {"range_across_methods_as_percent_of_their_mean": 12, "it_is": "above the bulk's in every method"}}, "inside_the_wire": {"about": "In r²SCAN. The shares of the conductance along [0001] weigh each state by its projections on the atoms' spheres, which favour d orbitals.", "a_bond_joins_atoms_of_the_ideal_cut_within_A": 3.08, "percent_of_the_bulk's_bonds_lost": 31, "mean_change_in_a_bond's_length_percent": -1.7, "widest_distance_across_between_nuclei_A": 7.1, "percent_of_atoms_that_lost_a_bond": 82, "percent_of_the_conductance_on_those": 86}, "structure_in_r²SCAN": {"repeat_A": [[5.1589, 0.0, 0.0]], "currents'_directions": {"[0001]": [1.0, 0.0, 0.0]}, "atoms_A": [["Al", 0.064, 4.675, 7.082], ["Al", 1.77, 4.675, 9.45], ["Pd", 4.254, 4.675, 9.443], ["Al", 3.324, 2.601, 8.27], ["Pd", 0.793, 2.594, 8.304], ["Al", 3.324, 6.75, 8.27], ["Pd", 0.793, 6.756, 8.305], ["Al", 1.749, 2.642, 5.946], ["Pd", 4.28, 2.635, 5.956], ["Al", 1.749, 6.709, 5.946], ["Pd", 4.28, 6.715, 5.957], ["Al", 0.234, 2.625, 10.698], ["Al", 3.365, 4.675, 4.916], ["Pd", 0.868, 4.675, 4.762], ["Al", 0.234, 6.725, 10.698], ["Al", 3.264, 4.675, 11.807], ["Pd", 0.753, 4.674, 11.845]]}, "run_times": ["r²SCAN relaxation of a bulk crystal, in VASP, 4 runs (1 to 5 atoms): 14 to 93 s each on 16 vCPUs (AMD EPYC, Intel Xeon).", "r²SCAN bands of a bulk crystal, in VASP (5 atoms): 320 s on 32 vCPUs (AMD EPYC).", "PBEsol relaxation of a bulk crystal, in VASP, 4 runs (1 to 5 atoms): 7 to 89 s each on 16 vCPUs (AMD EPYC, Intel Xeon).", "PBEsol bands of a bulk crystal, in VASP (5 atoms): 315 s on 32 vCPUs (Intel Xeon).", "RPBE relaxation of a bulk crystal, in VASP, 4 runs (1 to 5 atoms): 10 to 83 s each on 16 vCPUs (AMD EPYC, Intel Xeon).", "RPBE bands of a bulk crystal, in VASP (5 atoms): 164 s on 32 vCPUs (AMD EPYC).", "PBEsol bands with spin–orbit coupling of a bulk crystal, in VASP (5 atoms): 662 s on 32 vCPUs (AMD EPYC).", "PBEsol relaxation of a wire, in VASP, 2 runs (17 atoms): 83 to 219 s each on 32 vCPUs (AMD EPYC, Intel Xeon).", "r²SCAN relaxation of a wire, in VASP (17 atoms): 530 s on 32 vCPUs (Intel Xeon).", "r²SCAN single point of a wire, in VASP, 4 runs (17 atoms): 497 to 589 s each on 32 vCPUs (Intel Xeon).", "r²SCAN bands of a wire, in VASP (17 atoms): 580 s on 32 vCPUs (Intel Xeon).", "r²SCAN single point of a bulk crystal, in VASP, 2 runs (1 to 5 atoms): 18 to 92 s each on 16 vCPUs (AMD EPYC).", "PBEsol bands of a wire, in VASP (17 atoms): 207 s on 32 vCPUs (AMD EPYC).", "PBEsol single point of a bulk crystal, in VASP, 2 runs (1 to 5 atoms): 14 to 52 s each on 16 vCPUs (AMD EPYC).", "RPBE bands of a wire, in VASP (17 atoms): 464 s on 32 vCPUs (AMD EPYC).", "RPBE single point of a bulk crystal, in VASP, 2 runs (1 to 5 atoms): 11 to 43 s each on 16 vCPUs (AMD EPYC).", "PBEsol bands with spin–orbit coupling of a wire, in VASP (17 atoms): 1,184 s on 32 vCPUs (Intel Xeon)."]}